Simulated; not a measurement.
{"formula": "EuSnP", "space_group": "P4/nmm", "property": "Mössbauer parameters", "of": {"nucleus": "151Eu"}, "method": {"name": "r²SCAN+rVV10", "program": "dft", "known_error": "In our tests its isomer shifts missed 26 measured ones by 1.3 mm/s on average, of a range of 14."}, "notes": ["The parameters are for atoms at rest. Velocities are for the γ ray of 21.54 keV. The coupling is eQVzz, for the ground level's tabulated quadrupole moment Q of +903 mb (Stone, IAEA, INDC(NDS)-0833, 2021).", "The isomer shift is against EuF₃, from the density at the nucleus by a straight line that is fitted to the measured shifts of 26 sites. It spreads the shifts of Eu(II) about half as widely again as they are measured. For Eu(III) it has held only in oxides and a fluoride. Beside Cl and Br, r²SCAN left that ion partly divalent, and its shift 4 mm/s too low. We haven't compared this nucleus's calculated couplings with measured ones.", "Spin–orbit coupling is left out, which can move the gradients at and beside Eu and Sn. In our tests it moved some heavy elements' by next to nothing, and Bi's in Bi₂Se₃ by over half.", "The gradients are those of the magnetic state, whose order, uneven filling of the orbitals or slight distortion can give a site a gradient or an asymmetry that the structure's symmetry forbids.", "In a metal, Eu that is really trivalent or of intermediate valence can come out too nearly divalent, with a shift that is several mm/s too low.", "The remaining notes are on the crystal's structure and ground state.", "r²SCAN puts Eu's filled 4f levels too high, which narrows the gap of a compound of divalent Eu or closes it, and its volume can be 5% too small. It also binds trivalent Eu too weakly, by about 0.6 eV for each Eu atom beyond its usual error, in our test against measurement."], "caution": "The crystal's structure or ground state is in some doubt; see the notes after the results.", "structure": {"origin_choice": 2, "cell": {"a": 4.246, "c": 8.662}, "sites": [["Eu", "2c", 0.25, 0.25, 0.1695], ["Sn", "2c", 0.25, 0.25, 0.5481], ["P", "2c", 0.25, 0.25, 0.8352]], "relaxed_in": "r²SCAN+rVV10", "starting_structure": "a measured one from the Crystallography Open Database"}, "values": {"sites": {"Eu": {"isomer_shift_mm_per_s": -8.5, "quadrupole_coupling_mm_per_s": 17.51, "Vzz_1e21_V_per_m2": 13.9, "asymmetry": 0, "Vzz_axis": "along c (towards a neighbouring P)"}}}, "ground_state": {"method": "r²SCAN+rVV10", "program": "dft", "energy_above_hull_meV_per_atom": 0, "magnetic_order": "ferromagnetic"}, "notes_on_the_results": {"notes": ["No hyperfine field is given, since in our tests at Eu and Gd its contact part was 3 to 8 times the whole measured field.", "The remaining notes are on the crystal's structure and ground state.", "Spin–orbit coupling takes the ground state's density of states at the Fermi level from 0.58 to 0.77 per eV per atom. So large a change may come from a sharp peak, and is then unreliable.", "r²SCAN+rVV10 can choose the wrong magnetic order in a metal."]}, "run_times": {"this_property": ["r²SCAN+rVV10 single point with electric field gradients, 2 runs (6 atoms, spin-polarised): 26 s (1,210 k-points) and 41 s (2,560 k-points) on 16 vCPUs (AMD EPYC)."]}}